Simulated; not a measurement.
{"conductor": "Cu (fcc)", "space_group": "Fm-3m (225)", "shape": "a free-standing (111) film", "atoms_in_the_bare_cut's_repeat": "Cu7", "nominal_thickness_nm_at_r²SCAN's_lattice": 1.45, "series": ["The (111) films of Cu (fcc)"], "about": "The ballistic conductance counts the channels that are open along the current, with the atoms at rest. It's the most that this perfect periodic structure could pass, with ideal contacts, and isn't a resistivity: a real line conducts far less once it's longer than a mean free path, and roughness can scatter its surface's states most.", "method": "Plane-wave PAW DFT in VASP, in r²SCAN, PBEsol and RPBE, at 450 eV, with the datasets Cu, about 15 Å of vacuum and no dipole correction. The structure is r²SCAN's, and in PBEsol and RPBE it's scaled evenly to that method's own bulk volume, without being relaxed again. The self-consistent run, which gives the work function, has a Gaussian smearing of 0.06 eV, and k-points that span 96 Å or more. In its fixed potential we took the bands and their slopes at 1171 k-points in r²SCAN, on a mesh that is 3 times as fine near the Fermi level. Our own script then continued each level linearly across its cell of that mesh, found the chemical potential at 300 K, and averaged the number of open channels over the electrons' energies. The bulk's values are calculated likewise, along the same direction. The nominal thickness is that of a layer that holds the conductor's atoms at the bulk's mean volume for an atom. The excess energy is at 0 K, over as much of the bulk crystal as its atoms make. 1 fΩ m² is 10⁻¹⁵ Ω m², and one quantum is 77.5 µS.", "structure_found_by": "It's a flat cut through the crystal. It keeps r²SCAN's bulk lattice along its plane, in the shortest repeat. PBEsol relaxed all its atoms, both as cut and from a shaken start with no symmetry. The shaken one ended no lower, to within 4 meV, so r²SCAN then relaxed the other. Longer repeats and other packings weren't searched, so it needn't be the lowest form, and a real film might reconstruct or break up. r²SCAN's relaxation has 0.1 eV of smearing, and k-points that span 40 Å or more. With those it also tried a start with parallel moments and one with mixed signs. No moment of 0.1 μB stayed that lowers the cell by 3 meV, so the final runs start with no spin.", "tests": "Our sums gave free electrons' exact conductance within 1% in one, two and three dimensions, but they can miscount at a node or a small gap, usually upwards, unless the mesh there is very fine. Several metals' bulk conductances are within about 1% of those that a second code, our DFT code, gave by another method, and CoSi's and CuAl2's within 3%. A finer mesh moved most tested bulks' by at most about 1%. In seven films, of Cu, Ru, Mo, NiAl, MoP, CoSi and NbAs, a cutoff of 600 eV, 5 Å more vacuum, denser k-points or a finer mesh for the bands moved r²SCAN's conductance by at most 1.1%, its excess energy by 0.4% and its work function by 0.03 eV (0.7%). ", "lab_check": "The conductance hasn't been checked against measurements. The work functions missed our check, on 24 clean faces of ten elements, in films of 1.5 nm or more, against Derry, Kern and Worth's recommended values (as arXiv:1902.07811 quotes them). On average r²SCAN's were 0.28 eV (5.9%) off, PBEsol's 0.20 eV (4.2%) and RPBE's 0.41 eV (8.7%), mostly too low, where our mark was 5%. Their changes between faces were 38 to 43% off, against a mark of 35%, though about 89% had the right sign.", "results": {"r²SCAN": {"ballistic_conductance_along": {"[10-1]": {"in_quanta_of_2e2_over_h_per_nm_of_width": 22.7, "per_area_of_the_cross_section_per_fOhm_m2": 1.22, "the_bulk's_per_fOhm_m2": 1.17, "over_the_bulk's": 1.04, "quanta_with_the_chemical_potential_shifted_by_eV": {"-0.2": 21.9, "-0.1": 22.4, "+0.1": 22.8, "+0.2": 22.6}, "conductivity_over_the_bulk's_if_all_states_had_one_lifetime": 0.969}, "[1-21]": {"in_quanta_of_2e2_over_h_per_nm_of_width": 21.1, "per_area_of_the_cross_section_per_fOhm_m2": 1.13, "the_bulk's_per_fOhm_m2": 1.13, "over_the_bulk's": 1.0, "quanta_with_the_chemical_potential_shifted_by_eV": {"-0.2": 20.4, "-0.1": 20.8, "+0.1": 21.1, "+0.2": 21.0}, "conductivity_over_the_bulk's_if_all_states_had_one_lifetime": 0.969}}, "density_of_states_at_the_chemical_potential_per_eV_and_atom_of_the_conductor": 0.308, "the_bulk's_density_of_states": 0.282, "work_function_eV": 4.82, "excess_energy_eV_per_atom": 0.152, "excess_energy_per_nominal_surface_J_m2": 1.54}, "PBEsol": {"lengths_scaled_by": 0.9966, "ballistic_conductance_along": {"[10-1]": {"in_quanta_of_2e2_over_h_per_nm_of_width": 22.8, "per_area_of_the_cross_section_per_fOhm_m2": 1.23, "the_bulk's_per_fOhm_m2": 1.18, "over_the_bulk's": 1.04, "quanta_with_the_chemical_potential_shifted_by_eV": {"-0.2": 22.0, "-0.1": 22.5, "+0.1": 22.9, "+0.2": 22.7}, "conductivity_over_the_bulk's_if_all_states_had_one_lifetime": 0.97}, "[1-21]": {"in_quanta_of_2e2_over_h_per_nm_of_width": 21.2, "per_area_of_the_cross_section_per_fOhm_m2": 1.14, "the_bulk's_per_fOhm_m2": 1.14, "over_the_bulk's": 1.0, "quanta_with_the_chemical_potential_shifted_by_eV": {"-0.2": 20.5, "-0.1": 20.9, "+0.1": 21.2, "+0.2": 21.1}, "conductivity_over_the_bulk's_if_all_states_had_one_lifetime": 0.97}}, "density_of_states_at_the_chemical_potential_per_eV_and_atom_of_the_conductor": 0.322, "the_bulk's_density_of_states": 0.295, "work_function_eV": 4.92, "excess_energy_eV_per_atom": 0.158, "excess_energy_per_nominal_surface_J_m2": 1.61}, "RPBE": {"lengths_scaled_by": 1.0272, "ballistic_conductance_along": {"[10-1]": {"in_quanta_of_2e2_over_h_per_nm_of_width": 22.1, "per_area_of_the_cross_section_per_fOhm_m2": 1.15, "the_bulk's_per_fOhm_m2": 1.12, "over_the_bulk's": 1.03, "quanta_with_the_chemical_potential_shifted_by_eV": {"-0.2": 21.1, "-0.1": 21.7, "+0.1": 22.3, "+0.2": 22.1}, "conductivity_over_the_bulk's_if_all_states_had_one_lifetime": 0.973}, "[1-21]": {"in_quanta_of_2e2_over_h_per_nm_of_width": 20.5, "per_area_of_the_cross_section_per_fOhm_m2": 1.07, "the_bulk's_per_fOhm_m2": 1.07, "over_the_bulk's": 0.999, "quanta_with_the_chemical_potential_shifted_by_eV": {"-0.2": 19.7, "-0.1": 20.2, "+0.1": 20.7, "+0.2": 20.5}, "conductivity_over_the_bulk's_if_all_states_had_one_lifetime": 0.973}}, "density_of_states_at_the_chemical_potential_per_eV_and_atom_of_the_conductor": 0.331, "the_bulk's_density_of_states": 0.309, "work_function_eV": 4.57, "excess_energy_eV_per_atom": 0.114, "excess_energy_per_nominal_surface_J_m2": 1.09}}, "agreement_on_the_conductance_per_area": {"[10-1]": {"range_across_methods_as_percent_of_their_mean": 6, "it_is": "within 3% of the bulk's in at least one method"}, "[1-21]": {"range_across_methods_as_percent_of_their_mean": 6, "it_is": "within 3% of the bulk's in at least one method"}}, "inside_the_film": {"about": "In r²SCAN. The shares of the conductance along [10-1] weigh each state by its projections on the atoms' spheres, which favour d orbitals.", "layers": 7, "spacings_of_the_top_layers_in_the_bulk_and_here_A": [[2.064, 2.048], [2.064, 2.063], [2.064, 2.068]], "percent_of_the_conductance_by_layer_from_the_top": [["Cu", 14.9], ["Cu", 13.8], ["Cu", 14.3], ["Cu", 14.1], ["Cu", 14.3], ["Cu", 13.8], ["Cu", 14.9]]}, "structure_in_r²SCAN": {"repeat_A": [[2.5284, 0.0, 0.0], [1.2642, 2.1896, 0.0]], "currents'_directions": {"[10-1]": [1.0, 0.0, 0.0], "[1-21]": [0.0, -1.0, 0.0]}, "atoms_A": [["Cu", 0.0, 0.0, 7.521], ["Cu", 2.528, 1.46, 9.568], ["Cu", 1.264, 0.73, 11.632], ["Cu", 0.0, 0.0, 13.7], ["Cu", 2.528, 1.46, 15.768], ["Cu", 1.264, 0.73, 17.832], ["Cu", 0.0, 0.0, 19.879]]}, "run_times": ["r²SCAN relaxation of a bulk crystal, in VASP (1 atoms): 18 s on 16 vCPUs (AMD EPYC).", "r²SCAN bands of a bulk crystal, in VASP (1 atoms): 175 s on 16 vCPUs (AMD EPYC).", "PBEsol relaxation of a bulk crystal, in VASP, 2 runs (1 atoms): 5 to 10 s each on 16 vCPUs (AMD EPYC).", "PBEsol bands of a bulk crystal, in VASP (1 atoms): 83 s on 16 vCPUs (AMD EPYC).", "RPBE relaxation of a bulk crystal, in VASP, 2 runs (1 atoms): 6 to 14 s each on 16 vCPUs (AMD EPYC).", "RPBE bands of a bulk crystal, in VASP (1 atoms): 78 s on 16 vCPUs (AMD EPYC).", "PBEsol relaxation of a film, in VASP, 2 runs (7 atoms): 63 to 222 s each on 16 vCPUs (AMD EPYC).", "r²SCAN relaxation of a film, in VASP (7 atoms): 325 s on 16 vCPUs (Intel Xeon).", "r²SCAN single point of a film, in VASP, 2 runs (7 atoms): 139 to 220 s each on 16 vCPUs (AMD EPYC).", "r²SCAN bands of a film, in VASP (7 atoms): 2,147 s on 16 vCPUs (AMD EPYC).", "r²SCAN single point of a bulk crystal, in VASP (1 atoms): 161 s on 16 vCPUs (AMD EPYC).", "PBEsol bands of a film, in VASP (7 atoms): 1,063 s on 16 vCPUs (AMD EPYC).", "PBEsol single point of a bulk crystal, in VASP (1 atoms): 61 s on 16 vCPUs (AMD EPYC).", "RPBE bands of a film, in VASP (7 atoms): 1,033 s on 16 vCPUs (Intel Xeon).", "RPBE single point of a bulk crystal, in VASP (1 atoms): 91 s on 16 vCPUs (AMD EPYC)."]}